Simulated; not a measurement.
{"formula": "Cs3UF7", "space_group": "Cm", "property": "magnetic ground state among collinear orders", "method": {"name": "r²SCAN+U (U = 1 eV on uranium)", "program": "dft", "known_error": "On oxides and halides of Ce and uranium we have tested it on only two measured magnets, which are too few to give its error."}, "notes": ["The moments are spins alone, and a site's is that within a sphere whose radius is about 0.4 of its atom's shortest bond.", "The values with spin–orbit coupling rest on a further run, with no atom moved and the spins started along c. All the others leave it out. A small change in an actinide's spin doesn't show that the coupling matters little.", "The moments on uranium are the spins alone, without the orbital moment, which opposes the spin and is usually as large or larger. The real moments on uranium, and their order, may be quite different, or they may vanish.", "In our tests on UO₂, CeO₂ and CeF₃, the gap in r²SCAN+U was about 1 to 3 eV too narrow (against the measured gaps in Chen and Kaltsoyannis, J. Phys. Chem. C 126, 11426, 2022; Lukens et al., Chemical Science, 2023; and Itoh et al., Journal of Luminescence, 2009).", "With spin–orbit coupling a gap in r²SCAN+U is usually too narrow, so it needn't be nearer the real one than the gap without."], "caution": "Some of these results are doubtful; see the notes after them.", "structure": {"cell": {"a": 9.85, "b": 9.151, "c": 7.52, "beta": 129.13}, "sites": [["Cs", "2a", 0, 0, 0], ["Cs", "4b", 0.015, 0.2654, 0.5725], ["U", "2a", 0.5519, 0, 0.1186], ["F", "2a", 0.3799, 0, 0.2128], ["F", "2a", 0.7049, 0, 0.9965], ["F", "2a", 0.8253, 0, 0.4851], ["F", "4b", 0.1168, 0.2718, 0.2638], ["F", "4b", 0.3777, 0.1545, 0.8235]], "relaxed_in": "r²SCAN+U (U = 1 eV on uranium)", "starting_structure": "a calculated one from the Alexandria database"}, "values": {"magnetic_order": "ferromagnetic", "kind_of_order_is_decided_in_this_method": false, "net_moment_μB_per_formula_unit": 2.0, "magnetisation_T": 0.089, "site_moments_μB": {"U": 1.67}, "with_spin_orbit": {"sizes_of_spin_moments_μB": {"U": 1.57}, "net_spin_moment_μB_per_formula_unit": 1.9}, "without_it_on_the_same_k_points": {"sizes_of_spin_moments_μB": {"U": 1.67}, "net_spin_moment_μB_per_formula_unit": 2.0}, "list_of_orders": [{"order": "spins opposed in all of the U–U pairs at 6.72 Å and none at 7.42 Å", "energy_meV_per_magnetic_atom": -0.2}, {"order": "spins opposed in half of the U–U pairs at 6.72 Å and half at 7.42 Å", "energy_meV_per_magnetic_atom": -0.1}, {"order": "spins opposed in none of the U–U pairs at 6.72 Å and all at 7.42 Å", "energy_meV_per_magnetic_atom": -0.1}, {"order": "spins opposed in all of the U–U pairs at 6.72 Å and all at 7.42 Å", "energy_meV_per_magnetic_atom": -0.1}, {"order": "parallel spins", "energy_meV_per_magnetic_atom": 0}]}, "ground_state": {"method": "r²SCAN+U", "program": "dft", "energy_above_hull_meV_per_atom": 14}, "notes_on_the_results": {"notes": ["By their coarse meshes of k-points, the list's energies can be several meV off.", "The lowest orders that were compared lie within 1 meV per magnetic atom of each other, so in this method the crystal would order only below about 10 K, if at all, unless other pairs of spins couple more strongly.", "The magnetic order is undecided, since the lowest states are too close to rank with confidence. One of them has opposed spins and no net moment, and the values are for another.", "This is the lowest state found from six collinear starts. The list's distances and energies, per U, are from rougher runs with fewer k-points, on the structure relaxed from parallel spins. With the full k-points, and relaxed only where that promised a gain, the best other state lies within 0.1 meV per U of it. The list leaves out the state without moments, which lies at +1193.", "The electrons with a U may settle in several states, and this is the lowest that a search found in this cell."]}}